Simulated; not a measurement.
{"material": "A free film of polar orthorhombic (Pca2₁) Hf0.5Zr0.5O2 with (010) faces, 6 layers of cations thick, at its crystal's own lattice, with 2 × (O replaced by 2 F) on each face of the cell", "series": ["A free film of polar orthorhombic (Pca2₁) Hf0.5Zr0.5O2 with (010) faces, 6 layers of cations thick, at its crystal's own lattice, with both faces ended alike. What changes is the ending.", "A free film of a compound in the phase polar orthorhombic (Pca2₁) with (010) faces, 6 layers of cations thick, at its crystal's own lattice, with 2 × (O replaced by 2 F) on each face of the cell. What changes is the compound.", "A free film of Hf0.5Zr0.5O2 with faces that come from the fluorite cube's {100}, 6 layers of cations thick, at its crystal's own lattice, with 2 × (O replaced by 2 F) on each face of the cell. What changes is the phase and its face.", "A free film of polar orthorhombic (Pca2₁) Hf0.5Zr0.5O2 with (010) faces, 6 layers of cations thick, at its crystal's own lattice, with n × (O replaced by 2 F) on each face of the cell. What changes is the number n.", "A free film of polar orthorhombic (Pca2₁) Hf0.5Zr0.5O2 with (010) faces, at its crystal's own lattice, with 2 × (O replaced by 2 F) on each face of the cell. What changes is the thickness."], "method": "Plane-wave PAW DFT in VASP 6.6.1, with static nuclei and a 600 eV cutoff, on a neutral periodic film of Hf6Zr6O20F8 with 14 Å of vacuum and a dipole correction. It was cut from the crystal's r²SCAN+rVV10 structure (indexed on a cell of 5.248, 5.039 and 5.061 Å at 90.0°, 90.2° and 90.0°), with a face of 5.061 × 5.248 Å at 90.2°. Hf and Zr fill alternate planes, which cross the film. Energies are on a 2×2 k-mesh that is shifted off Γ. Levels are on a 2×2 one with Γ, which can miss a band's edge, and so are HSE06's energies, as differences from r²SCAN+rVV10's. One-shot HSE06 is HSE06's energy and levels on r²SCAN+rVV10's orbitals, without self-consistency. There is no vibrational energy, substrate or electrode. The learned potential PET-MAD, with an electrostatic term of ours, relaxed 519 arrangements of a face on 1 cut of the crystal, with the inside held, and then 30 whole films. It also relaxed 19 starts made from the forms that like films take at another thickness or strain, in a smaller cell or in a like compound, or from its own with Hf and Zr exchanged. This film comes from such a start. With steps from PET-MAD, r²SCAN+rVV10 relaxed 5 structures, and this is the lowest that keeps the phase. The others ended +0.01, +0.79, +1.13 and +1.29 eV from it. One that only DFT keeps may have little or no barrier against leaving its phase. No larger cell was searched, and no other phase unless this film or a like one fell into it. Every atom was free, with no symmetry. The other functionals' values are single points on that structure and on its crystal's. By our own marks, a film keeps its phase if at most a twentieth of its middle layers' bonds break, as few are new, and as vectors they lie within 0.35 Å of the crystal's on average. A bond that moves by over 1.2 Å counts as broken.", "known_errors": ["We have no measured energy for this sort of ending.", "The crystals' ionisation energies in HSE06, one-shot or self-consistent, against 9 from photoemission on oxides and GaN: 7% off on average (our mark is 10%), and 3 are too large in size; the changes between them are 71% off (mark 50%), and 24 of 27 go the right way. This missed our marks.", "A search with twice the effort, from another seed, found a lower form, by over 0.02 J/m², in 3 of 34 films with an ending or moved ions that keep their phase. The largest gain was 0.09 J/m², or 8% of their mean surface energy.", "The records give the forms so found, but a film with no such start may have missed as much.", "In PBEsol, Quantum ESPRESSO's energies for each area differ from VASP's by 1.1% on average, in 82 of our bare films.", "On average over the 306 of our bare Hf0.5Zr0.5O2 films that had both, one-shot HSE06 differs from self-consistent HSE06 by 0.2% in the energy for each area, +0.05 eV (+0.6%) in the ionisation energy and +0.13 eV (+2.4%) in the gap."], "doubts": ["Some of these results are doubtful; see the notes after them."], "thickness_at_the_crystal's_density_nm": 1.51, "r²SCAN+rVV10_phase": "Of the 44 bonds that its middle has as cut, it has broken 0, and it has made 0 new. As vectors they lie 0.02 Å from the crystal's. The coordination there is 6.8. So it keeps its phase.", "energies": {"about": "The film's energy over that of its crystal and the gases, for the area of its two faces, so it's their mean. The cell takes up 8 HF and gives off 4 H2O, as free molecules at 0 K.", "surface_energy_J_per_m2": {"r²SCAN+rVV10": -1.316, "r²SCAN": -1.463, "PBEsol": -1.211, "LDA": -1.365, "one-shot HSE06": -1.314, "HSE06": -1.317}, "the_compound's_usual_phase": "monoclinic (P2₁/c)", "the_film's_energy_over_that_phase's_crystal_and_the_gases_meV_per_cation": {"r²SCAN+rVV10": -325.0, "r²SCAN": -349.6, "PBEsol": -279.3, "LDA": -334.0, "one-shot HSE06": -296.9, "HSE06": -297.5}, "its_own_crystal's_part_of_that_meV_per_cation": {"r²SCAN+rVV10": 38.7, "r²SCAN": 54.6, "PBEsol": 55.2, "LDA": 43.3, "one-shot HSE06": 66.1, "HSE06": 66.5}, "coverage": "7.53 × (O replaced by 2 F) per nm²", "energy_of_the_change_from_the_bare_film_eV": {"for": "each (O replaced by 2 F)", "r²SCAN+rVV10": -2.916, "r²SCAN": -2.839, "PBEsol": -2.5, "LDA": -2.81, "one-shot HSE06": -2.608, "HSE06": -2.608, "methods_agree_on_the_sign": "yes"}}, "r²SCAN+rVV10_stress": {"about": "The film's stress beyond its crystal's, as the mean of its two faces. It's positive where a face would shrink, and x is along the cell's first axis.", "surface_stress_N_per_m": {"xx": 1.09, "yy": 0.22, "xy": -0.04}}, "r²SCAN+rVV10_polarisation": {"cations'_mean_shift_against_the_anions_along_x_y_and_the_normal_A": {"in_the_crystal": [-0.288, 0.015, 0.0], "in_the_film's_middle": [-0.281, 0.016, 0.0]}, "about_that_shift": "The film's is the crystal's, plus the mean change in each middle cation's offset from the centre of the 8 anions that are its nearest in the unstrained crystal.", "that_shift_in_the_middle_along_the_crystal's_as_percent_of_it": 97}, "levels_eV": {"the_top's_vacuum_over_the_bottom's": {"r²SCAN+rVV10": 0.0, "r²SCAN": 0.0, "PBEsol": 0.0, "LDA": 0.0, "HSE06": 0.0}, "about_the_edges": "Against the vacuum beside each face. The film's own edges are its last filled and first empty levels, wherever in the film they lie. The crystal's edges are those of the bulk, placed by the mean potential at the middle layers' cations, so they leave out surface states and confinement.", "the_film's_own_edges": {"r²SCAN+rVV10": {"top": {"ionisation_energy": 8.07, "electron_affinity": 3.45}, "bottom": {"ionisation_energy": 8.08, "electron_affinity": 3.46}, "gap": 4.62}, "one-shot HSE06": {"top": {"ionisation_energy": 8.83, "electron_affinity": 2.97}, "bottom": {"ionisation_energy": 8.84, "electron_affinity": 2.97}, "gap": 5.86}, "HSE06": {"top": {"ionisation_energy": 8.88, "electron_affinity": 3.1}, "bottom": {"ionisation_energy": 8.88, "electron_affinity": 3.11}, "gap": 5.77}}, "the_crystal's_edges": {"r²SCAN+rVV10": {"top": {"ionisation_energy": 8.07, "electron_affinity": 3.49}, "bottom": {"ionisation_energy": 8.07, "electron_affinity": 3.49}, "gap": 4.57}, "one-shot HSE06": {"top": {"ionisation_energy": 8.82, "electron_affinity": 3.02}, "bottom": {"ionisation_energy": 8.82, "electron_affinity": 3.03}, "gap": 5.8}, "HSE06": {"top": {"ionisation_energy": 8.87, "electron_affinity": 3.15}, "bottom": {"ionisation_energy": 8.87, "electron_affinity": 3.16}, "gap": 5.71}}, "change_in_the_crystal's_ionisation_energy_from_the_bare_film_as_the_faces'_mean": {"r²SCAN+rVV10": 0.35, "one-shot HSE06": 0.34, "HSE06": 0.4, "methods_agree_on_the_sign": "yes"}}, "r²SCAN+rVV10_structure": {"about": "Coordinations are Hoppe's effective ones, with their weighted bond lengths. An anion's charge is Bader's, with its hydrogens'. A face's anions are those down to 1.2 Å under its outer layer of cations.", "space_group_within_0.05_A": "Pc", "its_cut_leaves_two_like_faces": true, "the_crystal": {"coordination": 6.8, "bond_A": 2.139, "bader_charge_e": 2.67, "anions": ["4 O on 3 cations at 2.11 Å, -1.33 e", "4 O on 4 cations at 2.18 Å, -1.34 e"]}, "layers_of_cations_from_the_top": {"coordination": [6.9, 6.8, 6.8, 6.8, 6.8, 6.9], "bond_A": [2.099, 2.143, 2.139, 2.139, 2.143, 2.099], "bader_charge_e": [2.78, 2.68, 2.67, 2.67, 2.68, 2.78]}, "spacings_between_them_A": [2.691, 2.358, 2.695, 2.358, 2.691], "their_changes_from_the_crystal's_percent": [-0.1, 0.6, 0.0, 0.6, -0.1], "each_face's_anions_and_any_foreign_ones_inside": {"top": ["4 F on 2 cations at 2.11 Å, -0.74 e", "2 O on 3 cations at 2.10 Å, -1.32 e"], "bottom": ["4 F on 2 cations at 2.11 Å, -0.74 e", "2 O on 3 cations at 2.10 Å, -1.32 e"]}, "cell_A": [[5.061, 0.0, 0.0], [-0.019, 5.248, 0.0], [0.0, 0.0, 29.2]], "fractional_positions": {"F": "0.4533 0.3023 0.7602; 0.9558 0.1998 0.7601; 0.0147 0.7311 0.7463; 0.5108 0.7778 0.7458; 0.5108 0.2776 0.2543; 0.0148 0.2313 0.2538; 0.9563 0.7000 0.2399; 0.4538 0.8021 0.2398", "Hf": "0.2420 0.0367 0.7192; 0.2461 0.5340 0.6267; 0.2464 0.0348 0.5464; 0.2465 0.5348 0.4536; 0.2463 0.0340 0.3733; 0.2423 0.5367 0.2809", "Zr": "0.7432 0.4699 0.7190; 0.7465 0.9744 0.6271; 0.7471 0.4732 0.5459; 0.7472 0.9732 0.4541; 0.7467 0.4744 0.3729; 0.7435 0.9699 0.2811", "O": "0.5941 0.1392 0.6845; 0.0963 0.3604 0.6838; 0.1117 0.8671 0.6610; 0.6091 0.6307 0.6604; 0.9986 0.2354 0.5929; 0.4951 0.2726 0.5928; 0.4963 0.7724 0.5802; 0.9999 0.7351 0.5800; 0.6057 0.1315 0.5125; 0.1080 0.3648 0.5115; 0.1080 0.8648 0.4885; 0.6057 0.6316 0.4875; 0.0000 0.2351 0.4200; 0.4965 0.2724 0.4199; 0.4953 0.7726 0.4072; 0.9988 0.7355 0.4072; 0.6095 0.1306 0.3396; 0.1121 0.3673 0.3391; 0.0967 0.8605 0.3162; 0.5946 0.6391 0.3156"}}, "notes_on_the_results": {"doubts": ["It lies on another cut of the crystal than the one that breaks the fewest bonds, on which it ended higher or left its phase. Like films may lie on either cut, and a difference between them can be mainly due to that.", "The bare film that its change counts from lies on another cut of the crystal, so that change includes rearranging the film from one cut to the other.", "The bare film that its change counts from is only metastable, 0.40 J/m² over one that has left the phase, in r²SCAN+rVV10."]}, "run_times": ["a crystal's r²SCAN+rVV10 relaxation in VASP, with steps from PET-MAD, 2 runs (12 atoms): 255 to 281 s each on 16 vCPUs (AMD EPYC, Intel Xeon).", "a search of the faces with the learned potential PET-MAD, 5 runs (36 to 40 atoms): 163 to 214 s each on 16 vCPUs (AMD EPYC, Intel Xeon).", "a film's r²SCAN+rVV10 relaxation in VASP, with steps from PET-MAD, 10 runs (36 to 40 atoms): 470 to 1,579 s each on 16 vCPUs (AMD EPYC, Intel Xeon).", "relaxations with the learned potential PET-MAD, 12 runs (36 to 40 atoms): 29 to 117 s each on 8 vCPUs (AMD EPYC, Intel Xeon).", "a film's single points in VASP, in r²SCAN+rVV10, r²SCAN, PBEsol and the LDA, with Bader's charges by critic2, 2 runs (36 to 40 atoms): 504 to 553 s each on 16 vCPUs (AMD EPYC, Intel Xeon).", "a film's one-shot HSE06 single point in VASP, after one in r²SCAN+rVV10, 2 runs (36 to 40 atoms): 371 to 392 s each on 16 vCPUs (AMD EPYC, Intel Xeon).", "a film's HSE06 single point in VASP, after one in r²SCAN+rVV10, 2 runs (36 to 40 atoms): 1,589 to 1,847 s each on 32 vCPUs (AMD EPYC).", "a crystal's single points in VASP, in r²SCAN+rVV10, r²SCAN, PBEsol and the LDA, with Bader's charges by critic2 (12 atoms): 218 s on 8 vCPUs (AMD EPYC).", "a crystal's one-shot HSE06 single point in VASP, after one in r²SCAN+rVV10, 3 runs (12 atoms): 122 to 210 s each on 8 vCPUs (AMD EPYC).", "a crystal's HSE06 single point in VASP, after one in r²SCAN+rVV10 (12 atoms): 890 s on 16 vCPUs (AMD EPYC).", "a crystal's single points in VASP, in r²SCAN+rVV10, r²SCAN, PBEsol and the LDA, with Bader's charges by critic2, 2 runs (12 atoms): 169 to 322 s each on 16 vCPUs (AMD EPYC).", "a crystal's HSE06 single point in VASP, after one in r²SCAN+rVV10, 2 runs (12 atoms): 929 to 1,161 s each on 32 vCPUs (AMD EPYC).", "a molecule's r²SCAN+rVV10 relaxation in VASP, and its single points in the other functionals, 2 runs (2 to 3 atoms): 457 to 496 s each on 16 vCPUs (AMD EPYC)."]}